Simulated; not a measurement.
{"material": "amorphous SiO₂/largely crystalline HfO₂ with an oxide layer of 50% Al and 50% Po", "family": "dipole layers between amorphous silica and largely crystalline hafnia", "design": {"dopant": "Al", "codopant": "Po", "share": 50}, "added_cations_1e14_per_cm2": {"Al": 3.63, "Po": 3.63}, "method": "Learned potentials made this structure. NEP89 quenched the two films, and PET-MAD relaxed them, and then, with every mass set to 25 u, melted the middle of the stack at 5000 K, held it at 3200 K for 4.5 ps, cooled it to 1400 K in 9 ps and then to 100 K, and relaxed it. r²SCAN at 500 eV (PAW, Γ point, dipole correction) then relaxed it for up to 12 steps, towards 0.12 eV/Å. Atoms tagged 0 stayed where the potentials put them, and those tagged 2 moved as one body. The undoped stacks' and crystalline oxides' values were calculated beforehand in the DFT code, with the same PAW files. A threshold shift is the vacuum step of a blank, which is the same stack with a layer of HfO₂, less this stack's.", "check_against_measurements": "This method missed its check: for six elements, differences between mean shifts were 0.32 V off, where 0.25 was allowed and predicting no change gives 0.44. That supports a large change's direction, and not its size. The other quantities are unchecked. Measured with Al alone, in other stacks: +40 mV for each 10¹⁴/cm² (Suarez-Segovia et al., IEEE Electron Device Letters), and +0.12 V for 0.56 nm of its oxide (Zheng et al., IEEE Transactions on Electron Devices, 2022). No measured shift was compared for Po.", "limits": "There is no silicon channel, gate metal or fixed charge, and the layer was put at the interface by hand. The potentials have no explicit long-range electrostatics. PET-MAD's energies favour large dipoles more than r²SCAN's do, so it probably exaggerates differences between layers. The slab's free faces can set its gap. The melt's height is fixed by an assumed volume for each oxide, which the added thickness mostly repeats.", "note": "This is one small glass. Its step scatters from glass to glass by 0.6 to 1.2 V, depending on the layer, so only the mean of many is a prediction. A state's shares are as the DFT code divides it among the atoms, and another division would give other shares.", "zero_of_the_shifts": "The blank only adds HfO₂ to HfO₂, which should shift nothing, yet its vacuum step lies 0.26 ± 0.05 V from that of the stack with no layer, for an unknown cause. So the zero of these shifts is unsure by about that much, and those from the blank were mostly more negative than the measured ones.", "threshold_shift_of_all_cells_V": {"mean": -0.625, "standard_error": 0.078, "cells": 123, "mean_from_the_stack_with_no_layer": -0.358}, "r2SCAN": {"vacuum_step_hafnia_less_silica_eV": -1.643, "slab_gap_eV": 2.851, "highest_filled_state_shares": {"O": 0.91, "Si": 0.01, "Hf": 0.0, "Al": 0.0, "Po": 0.07}, "lowest_empty_state_shares": {"O": 0.49, "Si": 0.03, "Hf": 0.01, "Al": 0.0, "Po": 0.47}, "threshold_shift_V": 0.035, "largest_force_left_eV_per_angstrom": 0.097, "dopants": {"Al": {"effective_coordination_number": 4.39, "oxygen_bond_angstrom": 1.792, "share_of_its_oxygens_on_Si": 0.33, "share_of_its_oxygens_on_Hf": 0.53}, "Po": {"effective_coordination_number": 3.13, "oxygen_bond_angstrom": 2.049, "share_of_its_oxygens_on_Si": 0.67, "share_of_its_oxygens_on_Hf": 0.17}}, "Si_O_Si_bridges": 40, "oxygens_on_one_Si": 16, "O_O_bonds": 0}, "structure_from_the_learned_potentials": {"cell_angstrom": [10.5, 10.5, 29.0], "elements": "O O O Si O Si O Si O O O Si Si O Si O Si O O Si O O O Si Si O O O Si Si O Si O Si O Si O Si O Si O O Si O Si O O O O Si O O O O O O O O O O Si O Si O Si O O O O O Si O Hf Hf O Hf O O O O O O Hf O Hf Hf O Hf O Hf O O O O O Hf Hf Hf O O Hf O Hf O O O O Hf Hf O O O Hf O O O Hf O O Hf O O O Hf O O O O O O Hf O Hf O O O Hf O O Hf O O Hf O O O O Al O O O O Po O Po O O Po O Al Po O Al O O Al", "tags": "1110100110100011111010010000001110010101011001001011010100111100100011102221121221221211112211121112121211212121221211222122212121112122121212211111111111111111111111", "positions_angstrom": [[3.757, 8.656, 14.317], [3.415, 1.433, 11.799], [4.535, 0.22, 9.782], [3.048, 6.274, 8.469], [8.454, 8.51, 11.734], [3.704, 4.766, 6.003], [3.866, 1.414, 7.514], [4.659, 0.384, 11.396], [0.418, 6.463, 11.746], [5.513, 8.206, 5.389], [7.956, 4.451, 9.805], [8.765, 9.824, 6.322], [5.03, 0.634, 8.331], [2.208, 0.648, 5.565], [4.842, 8.28, 13.123], [4.792, 2.541, 13.729], [5.789, 7.322, 9.048], [9.682, 7.172, 9.757], [8.803, 1.832, 9.733], [8.962, 6.721, 6.513], [6.406, 8.482, 13.444], [8.94, 5.704, 7.792], [10.147, 10.12, 5.477], [3.49, 5.503, 13.421], [7.987, 1.631, 8.308], [7.657, 6.452, 5.542], [0.04, 3.918, 8.95], [5.44, 9.821, 7.439], [5.764, 9.775, 5.832], [8.961, 4.293, 8.589], [4.455, 9.332, 11.924], [8.613, 8.393, 10.128], [0.748, 1.096, 9.566], [3.611, 1.467, 5.914], [2.461, 5.691, 5.4], [8.019, 8.731, 13.282], [8.666, 0.412, 7.511], [7.855, 3.686, 15.14], [1.766, 6.825, 7.647], [0.53, 9.965, 9.172], [6.324, 6.992, 7.586], [5.874, 6.093, 10.118], [3.423, 2.645, 12.882], [6.371, 1.542, 8.381], [6.106, 6.777, 5.981], [6.688, 7.617, 16.352], [8.414, 3.063, 7.659], [5.112, 5.533, 5.578], [1.274, 8.687, 9.955], [1.471, 6.856, 6.038], [7.923, 5.701, 11.945], [9.451, 9.656, 9.522], [4.819, 0.511, 5.237], [3.939, 4.899, 14.892], [8.879, 8.308, 6.918], [3.271, 4.224, 12.405], [3.632, 4.993, 7.624], [3.628, 3.132, 5.591], [7.616, 1.754, 17.962], [10.388, 3.083, 11.455], [0.784, 7.121, 10.231], [6.044, 1.032, 11.876], [1.202, 9.896, 5.984], [1.726, 8.403, 5.504], [6.857, 5.004, 10.843], [1.096, 9.805, 7.588], [4.09, 7.516, 8.667], [7.354, 10.024, 5.505], [6.0, 3.826, 11.439], [2.106, 6.163, 9.863], [10.33, 2.444, 9.917], [10.402, 6.494, 5.771], [4.317, 9.366, 23.329], [9.573, 9.361, 23.341], [5.463, 0.613, 23.763], [3.268, 9.371, 19.578], [1.366, 4.051, 16.329], [0.537, 2.361, 21.945], [1.939, 0.566, 20.128], [5.789, 5.864, 21.944], [5.459, 4.115, 23.758], [4.922, 5.879, 18.039], [4.313, 5.862, 23.328], [8.319, 2.361, 21.758], [5.95, 0.552, 18.545], [1.654, 0.613, 22.227], [7.201, 0.648, 20.188], [0.824, 4.138, 18.372], [2.063, 6.19, 13.762], [8.709, 5.87, 19.633], [0.54, 9.362, 21.946], [8.314, 5.864, 21.757], [8.806, 7.733, 14.299], [9.791, 4.185, 20.021], [4.518, 4.111, 19.767], [1.649, 7.611, 22.222], [6.039, 4.208, 18.158], [3.424, 2.368, 19.64], [1.451, 8.017, 15.984], [3.023, 0.617, 23.702], [0.806, 7.419, 18.282], [0.216, 7.607, 23.756], [3.498, 5.874, 19.635], [5.459, 7.613, 23.76], [2.219, 2.466, 14.023], [10.285, 0.485, 17.131], [8.277, 0.613, 23.72], [6.01, 7.697, 18.253], [4.314, 2.362, 23.331], [4.46, 0.589, 19.946], [3.062, 5.859, 21.74], [2.124, 5.876, 18.18], [1.65, 4.111, 22.224], [3.068, 9.373, 21.741], [7.223, 4.0, 19.878], [5.794, 9.366, 21.949], [8.659, 2.41, 19.698], [7.497, 5.912, 18.043], [3.02, 4.114, 23.697], [9.571, 2.358, 23.341], [0.534, 5.86, 21.941], [9.721, 8.292, 17.076], [8.274, 7.613, 23.714], [6.905, 4.113, 22.24], [0.216, 4.11, 23.759], [10.077, 5.784, 17.979], [3.067, 2.36, 21.74], [6.686, 3.823, 16.267], [3.02, 7.615, 23.692], [8.433, 10.262, 13.714], [8.597, 9.366, 19.708], [7.217, 7.597, 20.07], [9.568, 5.859, 23.34], [4.726, 9.439, 18.036], [8.273, 4.112, 23.714], [8.323, 9.37, 21.758], [8.448, 6.91, 16.125], [0.22, 0.61, 23.761], [1.938, 7.669, 20.038], [6.909, 0.614, 22.244], [4.458, 7.671, 19.791], [5.793, 2.363, 21.95], [6.904, 7.614, 22.241], [7.287, 9.451, 18.242], [4.961, 2.329, 18.086], [8.891, 2.457, 15.447], [1.998, 4.077, 20.07], [9.082, 1.72, 16.949], [7.041, 8.304, 9.577], [7.504, 3.314, 13.597], [4.511, 6.67, 12.844], [9.879, 2.772, 18.083], [3.076, 3.244, 15.775], [8.66, 5.123, 15.1], [10.231, 0.779, 13.426], [9.789, 0.559, 19.67], [9.794, 7.691, 19.702], [9.731, 4.962, 12.535], [0.763, 10.182, 14.878], [0.844, 0.706, 18.666], [1.75, 8.254, 13.983], [1.96, 2.175, 18.223], [0.441, 9.493, 16.477], [0.559, 10.04, 12.208], [1.528, 9.502, 18.127], [6.215, 2.6, 12.667]]}, "structure_after_r2SCAN": {"cell_angstrom": [10.5, 10.5, 29.0], "elements": "O O O Si O Si O Si O O O Si Si O Si O Si O O Si O O O Si Si O O O Si Si O Si O Si O Si O Si O Si O O Si O Si O O O O Si O O O O O O O O O O Si O Si O Si O O O O O Si O Hf Hf O Hf O O O O O O Hf O Hf Hf O Hf O Hf O O O O O Hf Hf Hf O O Hf O Hf O O O O Hf Hf O O O Hf O O O Hf O O Hf O O O Hf O O O O O O Hf O Hf O O O Hf O O Hf O O Hf O O O O Al O O O O Po O Po O O Po O Al Po O Al O O Al", "tags": "1110100110100011111010010000001110010101011001001011010100111100100011102221121221221211112211121112121211212121221211222122212121112122121212211111111111111111111111", "positions_angstrom": [[3.982, 8.617, 14.222], [3.645, 1.308, 11.896], [4.596, 0.196, 9.791], [3.048, 6.274, 8.469], [8.543, 8.502, 11.705], [3.704, 4.766, 6.003], [3.866, 1.414, 7.514], [4.89, 0.322, 11.382], [0.478, 6.524, 11.762], [5.513, 8.206, 5.389], [8.01, 4.464, 9.84], [8.765, 9.824, 6.322], [5.03, 0.634, 8.331], [2.208, 0.648, 5.565], [5.103, 8.204, 13.09], [5.115, 2.469, 13.732], [5.797, 7.319, 9.048], [9.725, 7.153, 9.738], [8.812, 1.836, 9.732], [8.962, 6.721, 6.513], [6.642, 8.372, 13.531], [8.94, 5.704, 7.792], [10.147, 10.12, 5.477], [3.754, 5.426, 13.368], [7.987, 1.631, 8.308], [7.657, 6.452, 5.542], [0.04, 3.918, 8.95], [5.44, 9.821, 7.439], [5.764, 9.775, 5.832], [8.961, 4.293, 8.589], [4.792, 9.252, 11.871], [8.656, 8.376, 10.098], [0.762, 1.101, 9.568], [3.611, 1.467, 5.914], [2.461, 5.691, 5.4], [8.24, 8.645, 13.282], [8.666, 0.412, 7.511], [8.237, 3.604, 15.05], [1.766, 6.825, 7.647], [0.56, 9.965, 9.17], [6.324, 6.992, 7.586], [5.905, 6.082, 10.112], [3.708, 2.55, 12.928], [6.371, 1.542, 8.381], [6.106, 6.777, 5.981], [7.229, 7.588, 16.321], [8.414, 3.063, 7.659], [5.112, 5.533, 5.578], [1.321, 8.681, 9.924], [1.471, 6.856, 6.038], [7.986, 5.742, 11.96], [9.48, 9.647, 9.5], [4.819, 0.511, 5.237], [4.307, 4.884, 14.818], [8.879, 8.308, 6.918], [3.506, 4.105, 12.415], [3.632, 4.993, 7.624], [3.628, 3.132, 5.591], [8.173, 1.759, 17.911], [10.412, 3.094, 11.439], [0.82, 7.133, 10.231], [6.278, 1.014, 11.79], [1.202, 9.896, 5.984], [1.726, 8.403, 5.504], [6.918, 5.044, 10.868], [1.096, 9.805, 7.588], [4.09, 7.516, 8.667], [7.354, 10.024, 5.505], [6.12, 3.842, 11.499], [2.123, 6.149, 9.864], [10.344, 2.453, 9.908], [10.402, 6.494, 5.771], [4.969, 9.335, 23.266], [10.226, 9.33, 23.278], [6.116, 0.582, 23.7], [3.873, 9.337, 19.53], [1.894, 4.044, 16.315], [1.19, 2.33, 21.882], [2.561, 0.521, 20.04], [6.442, 5.834, 21.881], [6.112, 4.085, 23.696], [5.508, 5.857, 17.998], [4.965, 5.831, 23.266], [8.972, 2.33, 21.696], [6.534, 0.531, 18.499], [2.307, 0.582, 22.164], [7.829, 0.63, 20.121], [1.396, 4.127, 18.332], [2.31, 6.088, 13.682], [9.31, 5.84, 19.565], [1.193, 9.332, 21.883], [8.967, 5.833, 21.695], [9.15, 7.632, 14.194], [10.418, 4.166, 19.975], [5.13, 4.077, 19.7], [2.302, 7.58, 22.16], [6.609, 4.177, 18.13], [4.013, 2.333, 19.579], [1.843, 7.954, 15.915], [3.676, 0.586, 23.639], [1.386, 7.404, 18.2], [0.869, 7.576, 23.694], [4.089, 5.848, 19.573], [6.112, 7.582, 23.697], [2.592, 2.374, 14.141], [10.858, 0.527, 17.051], [8.93, 0.582, 23.657], [6.578, 7.683, 18.235], [4.966, 2.331, 23.268], [5.077, 0.561, 19.908], [3.715, 5.828, 21.677], [2.704, 5.859, 18.128], [2.303, 4.08, 22.161], [3.721, 9.343, 21.679], [7.84, 3.984, 19.826], [6.447, 9.335, 21.887], [9.26, 2.391, 19.635], [8.088, 5.836, 17.953], [3.672, 4.083, 23.635], [10.224, 2.327, 23.278], [1.187, 5.829, 21.878], [10.156, 8.287, 17.051], [8.927, 7.582, 23.652], [7.557, 4.082, 22.178], [0.869, 4.079, 23.696], [10.655, 5.777, 17.909], [3.719, 2.33, 21.678], [7.094, 3.776, 16.181], [3.673, 7.584, 23.629], [8.639, 10.177, 13.738], [9.206, 9.341, 19.635], [7.844, 7.55, 19.99], [10.221, 5.828, 23.277], [5.291, 9.409, 17.986], [8.926, 4.081, 23.652], [8.976, 9.34, 21.696], [8.947, 6.85, 16.087], [0.873, 0.579, 23.699], [2.559, 7.653, 19.953], [7.561, 0.583, 22.181], [5.075, 7.644, 19.762], [6.446, 2.332, 21.888], [7.556, 7.583, 22.178], [7.85, 9.43, 18.208], [5.5, 2.289, 18.02], [9.284, 2.388, 15.352], [2.631, 4.052, 20.006], [9.626, 1.743, 16.876], [7.072, 8.285, 9.576], [7.851, 3.236, 13.504], [4.744, 6.612, 12.772], [10.382, 2.848, 17.966], [3.57, 3.223, 15.745], [9.061, 5.04, 14.965], [10.418, 0.651, 13.363], [10.4, 0.55, 19.578], [10.406, 7.67, 19.645], [9.798, 4.989, 12.496], [0.989, 10.053, 14.75], [1.443, 0.664, 18.584], [2.014, 8.13, 13.911], [2.504, 2.157, 18.176], [0.867, 9.47, 16.414], [0.68, 9.966, 12.088], [2.06, 9.473, 18.023], [6.489, 2.562, 12.616]]}, "run_times": ["melt and quench of 2 cells with the learned potential PET-MAD, 64 runs (166 atoms): 2,505 to 5,119 s each on 4 vCPUs (AMD EPYC, Intel Xeon).", "r²SCAN relaxation, 127 runs (166 atoms): 404 to 3,787 s each on 16 vCPUs (AMD EPYC, Intel Xeon).", "HSE06 single point, 4 runs (166 atoms): 652 to 1,815 s each on 16 vCPUs (AMD EPYC, Intel Xeon)."]}